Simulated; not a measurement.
{"series": "Displacing Al, bonded to 4 N, in AlN (wurtzite structure)", "what_changes": "the kick's direction (indexed in hexagonal axes)", "about": "These values are gathered from the members' own records, and the series may have further members that aren't given here. A pair of members is compared in the methods that have both. The methods disagree on it if two put it in opposite orders, each by more than any stated margin, and it's otherwise too close to tell if one is within that margin. Signs are counted likewise. A percentage is null where the mean size is within the margin. Agreement between methods doesn't show that they're right.", "quantities": [{"quantity": "the threshold displacement energy for any lasting damage, in eV", "methods_and_checks": ["Molecular dynamics in r²SCAN, in VASP, from rest, in cells of about 140 to 200 atoms. The damage may be among any of the crystal's elements, and not only the struck one. In tetrahedral semiconductors this method passed its check against measurements. It sets r²SCAN's least threshold for a vacancy and an interstitial, over 10 to 16 directions, against one study's least threshold for each atom, as measured by irradiation with electrons: Si in Si, 10.4 against 12.9 eV (−19%, Loferski and Rappaport, Phys. Rev. 111, 432 (1958)); Ge in Ge, 9.52 against 14.5 eV (−34%, Loferski and Rappaport, Phys. Rev. 111, 432 (1958)); C in diamond, 31.1 against 35 eV (−11%, Phys. Rev. B 14, 3690 (1976)); C in SiC (3C), 18 against 21 eV (−14%, Limoge, C. R. Physique 9, 370 (2008)); As in GaAs, 10.4 against 10 eV (+4%, Barry et al., IEEE Trans. Nucl. Sci. 37, 1726 (1990)); P in InP, 10.4 against 8 eV (+30%, Massarani and Bourgoin, Phys. Rev. B 34, 2470 (1986)); Ga in GaN, 23.7 against 19 eV (+25%, IEEE Trans. Nucl. Sci. (2002)). The median error is 19%, against a pass mark of 25%. Of the 13 pairs whose measured values differ by a factor of 1.5 or more, 11 are in the right order, against a mark of 80%, and the error in their log ratios is 32% of those ratios' size, against a mark of 50%. Our rule for an empty site was changed after InP's first results had been seen. That is 7 of the 14 atoms that were planned, and the rest were left out for their cost and their little use in chips. Indium in InP wasn't among them, as its two measurements disagree (3 to 4 eV, and 6.7), but our 10.4 eV is at least 55% over both, and with 6.7 the pairs' order would just miss its mark. Our damage may be among any element and has to last only a picosecond or less, whereas a measurement is put down to one element, and sees only defects that last far longer."], "members": [{"member": "about 3° off [0 0 0 1], 3° from pointing at a bonded neighbour", "note": "The site that is emptied is one of N.", "r²SCAN": 102.0}, {"member": "about 3° off [0 0 0 −1], 69° from pointing at a bonded neighbour", "r²SCAN": 102.0}, {"member": "about 3° off [1 1 −2 0], 33° from pointing at a bonded neighbour", "note": "The site that is emptied is one of N.", "r²SCAN": 59.0}, {"member": "about 3° off [1 0 −1 0], 59° from pointing at a bonded neighbour", "r²SCAN": 93.0}, {"member": "about 3° off the line of one of its bonds, towards that neighbour, 3° from pointing at a bonded neighbour", "note": "The site that is emptied is one of N. In this direction the damage was watched three times as long as in others, since that of one kick had healed, or seemed to change, after the usual time.", "r²SCAN": 26.0}, {"member": "about 3° off the line of one of its bonds, away from that neighbour, 67° from pointing at a bonded neighbour", "r²SCAN": 28.4}, {"member": "random direction 1, along [0.78 0.11 −0.89 −1], 52° from pointing at a bonded neighbour", "r²SCAN": 41.0}, {"member": "random direction 2, along [−0.7 1 −0.3 0.12], 50° from pointing at a bonded neighbour", "r²SCAN": 37.4}, {"member": "random direction 3, along [−0.73 1 −0.27 −0.28], 43° from pointing at a bonded neighbour", "r²SCAN": 84.8}, {"member": "random direction 4, along [0.91 −0.22 −0.69 −1], 48° from pointing at a bonded neighbour", "r²SCAN": 41.0}, {"member": "random direction 5, along [−0.52 1 −0.48 0.13], 41° from pointing at a bonded neighbour", "r²SCAN": 59.0}, {"member": "random direction 6, along [−0.51 0.89 −0.38 −1], 42° from pointing at a bonded neighbour", "r²SCAN": 49.1}]}, {"quantity": "the threshold displacement energy for a vacancy and an interstitial, in eV", "methods_and_checks": ["Molecular dynamics in r²SCAN, in VASP, from rest, in cells of about 140 to 200 atoms. The damage may be among any of the crystal's elements, and not only the struck one. In tetrahedral semiconductors this method passed its check against measurements. It sets r²SCAN's least threshold for a vacancy and an interstitial, over 10 to 16 directions, against one study's least threshold for each atom, as measured by irradiation with electrons: Si in Si, 10.4 against 12.9 eV (−19%, Loferski and Rappaport, Phys. Rev. 111, 432 (1958)); Ge in Ge, 9.52 against 14.5 eV (−34%, Loferski and Rappaport, Phys. Rev. 111, 432 (1958)); C in diamond, 31.1 against 35 eV (−11%, Phys. Rev. B 14, 3690 (1976)); C in SiC (3C), 18 against 21 eV (−14%, Limoge, C. R. Physique 9, 370 (2008)); As in GaAs, 10.4 against 10 eV (+4%, Barry et al., IEEE Trans. Nucl. Sci. 37, 1726 (1990)); P in InP, 10.4 against 8 eV (+30%, Massarani and Bourgoin, Phys. Rev. B 34, 2470 (1986)); Ga in GaN, 23.7 against 19 eV (+25%, IEEE Trans. Nucl. Sci. (2002)). The median error is 19%, against a pass mark of 25%. Of the 13 pairs whose measured values differ by a factor of 1.5 or more, 11 are in the right order, against a mark of 80%, and the error in their log ratios is 32% of those ratios' size, against a mark of 50%. Our rule for an empty site was changed after InP's first results had been seen. That is 7 of the 14 atoms that were planned, and the rest were left out for their cost and their little use in chips. Indium in InP wasn't among them, as its two measurements disagree (3 to 4 eV, and 6.7), but our 10.4 eV is at least 55% over both, and with 6.7 the pairs' order would just miss its mark. Our damage may be among any element and has to last only a picosecond or less, whereas a measurement is put down to one element, and sees only defects that last far longer."], "members": [{"member": "about 3° off [0 0 0 1], 3° from pointing at a bonded neighbour", "note": "The site that is emptied is one of N.", "r²SCAN": 102.0}, {"member": "about 3° off [0 0 0 −1], 69° from pointing at a bonded neighbour", "r²SCAN": 102.0}, {"member": "about 3° off [1 1 −2 0], 33° from pointing at a bonded neighbour", "note": "The site that is emptied is one of N.", "r²SCAN": 59.0}, {"member": "about 3° off [1 0 −1 0], 59° from pointing at a bonded neighbour", "r²SCAN": 93.0}, {"member": "about 3° off the line of one of its bonds, towards that neighbour, 3° from pointing at a bonded neighbour", "note": "The site that is emptied is one of N. In this direction the damage was watched three times as long as in others, since that of one kick had healed, or seemed to change, after the usual time.", "r²SCAN": 26.0}, {"member": "about 3° off the line of one of its bonds, away from that neighbour, 67° from pointing at a bonded neighbour", "r²SCAN": 28.4}, {"member": "random direction 1, along [0.78 0.11 −0.89 −1], 52° from pointing at a bonded neighbour", "r²SCAN": 41.0}, {"member": "random direction 2, along [−0.7 1 −0.3 0.12], 50° from pointing at a bonded neighbour", "r²SCAN": 37.4}, {"member": "random direction 3, along [−0.73 1 −0.27 −0.28], 43° from pointing at a bonded neighbour", "r²SCAN": 84.8}, {"member": "random direction 4, along [0.91 −0.22 −0.69 −1], 48° from pointing at a bonded neighbour", "r²SCAN": 41.0}, {"member": "random direction 5, along [−0.52 1 −0.48 0.13], 41° from pointing at a bonded neighbour", "r²SCAN": 59.0}, {"member": "random direction 6, along [−0.51 0.89 −0.38 −1], 42° from pointing at a bonded neighbour", "r²SCAN": 49.1}]}, {"quantity": "the energy stored in the relaxed damage that the weakest damaging kick leaves, in eV", "methods_and_checks": ["Single points in VASP, without spin, on the damage that r²SCAN's molecular dynamics left, relaxed in r²SCAN. The members' damage may be of different kinds. These energies haven't been checked against measurements."], "members": [{"member": "about 3° off [0 0 0 1], 3° from pointing at a bonded neighbour", "note": "The site that is emptied is one of N.", "r²SCAN": 18.89, "PBEsol": 17.26, "RPBE": 17.96, "HSE06": 18.31}, {"member": "about 3° off [0 0 0 −1], 69° from pointing at a bonded neighbour", "r²SCAN": 11.96, "PBEsol": 11.4, "RPBE": 11.7, "HSE06": 11.82}, {"member": "about 3° off [1 1 −2 0], 33° from pointing at a bonded neighbour", "note": "The site that is emptied is one of N.", "r²SCAN": 9.56, "PBEsol": 8.76, "RPBE": 9.09, "HSE06": 9.25}, {"member": "about 3° off [1 0 −1 0], 59° from pointing at a bonded neighbour", "r²SCAN": 11.48, "PBEsol": 10.87, "RPBE": 11.12, "HSE06": 11.37}, {"member": "about 3° off the line of one of its bonds, towards that neighbour, 3° from pointing at a bonded neighbour", "note": "The site that is emptied is one of N. In this direction the damage was watched three times as long as in others, since that of one kick had healed, or seemed to change, after the usual time.", "r²SCAN": 9.27, "PBEsol": 8.49, "RPBE": 8.8, "HSE06": 9.0}, {"member": "about 3° off the line of one of its bonds, away from that neighbour, 67° from pointing at a bonded neighbour", "r²SCAN": 11.58, "PBEsol": 11.05, "RPBE": 11.32, "HSE06": 11.48}, {"member": "random direction 1, along [0.78 0.11 −0.89 −1], 52° from pointing at a bonded neighbour", "r²SCAN": 11.44, "PBEsol": 10.88, "RPBE": 11.13, "HSE06": 11.34}, {"member": "random direction 2, along [−0.7 1 −0.3 0.12], 50° from pointing at a bonded neighbour", "r²SCAN": 11.65, "PBEsol": 11.1, "RPBE": 11.38, "HSE06": 11.55}, {"member": "random direction 3, along [−0.73 1 −0.27 −0.28], 43° from pointing at a bonded neighbour", "r²SCAN": 7.54, "PBEsol": 7.21, "RPBE": 7.4, "HSE06": 7.45}, {"member": "random direction 4, along [0.91 −0.22 −0.69 −1], 48° from pointing at a bonded neighbour", "r²SCAN": 11.44, "PBEsol": 10.88, "RPBE": 11.13, "HSE06": 11.34}, {"member": "random direction 5, along [−0.52 1 −0.48 0.13], 41° from pointing at a bonded neighbour", "r²SCAN": 11.65, "PBEsol": 11.12, "RPBE": 11.39, "HSE06": 11.56}, {"member": "random direction 6, along [−0.51 0.89 −0.38 −1], 42° from pointing at a bonded neighbour", "r²SCAN": 11.64, "PBEsol": 11.07, "RPBE": 11.32, "HSE06": 11.54}], "agreement": {"margin": 0.2, "all methods": {"on_each_member's_sign": {"agree": 12, "disagree": 0}, "on_each_pair's_order": {"agree": 49, "disagree": 0, "too_close_to_tell": 17}}, "PBEsol against r²SCAN": {"on_each_member's_sign": {"agree": 12, "disagree": 0}, "on_each_pair's_order": {"agree": 49, "disagree": 0, "too_close_to_tell": 17}, "mean_difference": -0.667, "mean_absolute_difference_as_percent_of_the_mean_size": 5.8, "mean_absolute_difference_in_changes_between_members_as_percent_of_their_mean_size": 11.4}, "RPBE against r²SCAN": {"on_each_member's_sign": {"agree": 12, "disagree": 0}, "on_each_pair's_order": {"agree": 49, "disagree": 0, "too_close_to_tell": 17}, "mean_difference": -0.363, "mean_absolute_difference_as_percent_of_the_mean_size": 3.2, "mean_absolute_difference_in_changes_between_members_as_percent_of_their_mean_size": 7.7}, "HSE06 against r²SCAN": {"on_each_member's_sign": {"agree": 12, "disagree": 0}, "on_each_pair's_order": {"agree": 49, "disagree": 0, "too_close_to_tell": 17}, "mean_difference": -0.174, "mean_absolute_difference_as_percent_of_the_mean_size": 1.5, "mean_absolute_difference_in_changes_between_members_as_percent_of_their_mean_size": 5.3}}}]}